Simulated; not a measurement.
{"molecule": "HfCp(OMe)3", "what": "How (cyclopentadienyl)trimethoxohafnium ionises, takes up an electron and breaks into ions, in the gas", "formula": "C8H14HfO3", "ligands": {"Cp": "cyclopentadienyl", "OMe": "methoxo"}, "about": "Each species is calculated as one molecule in vacuum, in its lowest form found. Molecules are chosen to fill series, and some have never been made.", "series": ["The ions of Hf(OMe)3X, in the gas", "The ions of HfCpX3, in the gas", "The ions of HfCp₄₋ₙ(OMe)ₙ, in the gas", "The ions of HfCp(OMe)ₙ, in the gas", "Ions by the loss of X from Hf(OMe)3X, in the gas", "Ions by the loss of Cp from HfCpX3, in the gas", "Ions by the loss of Cp from HfCp(OMe)ₙ, in the gas", "Ions by the loss of OMe from Hf(OMe)3X, in the gas", "Ions by the loss of X from HfCpX3, in the gas", "Ions by the loss of OMe from HfCp₄₋ₙ(OMe)ₙ, in the gas", "Ions by the loss of OMe from HfCp(OMe)ₙ, in the gas"], "method": {"program": "PySCF 2.15.1, with density fitting. Our own code converges most of its orbitals, by direct minimisation, moves the atoms, and does some of its sums in a faster order.", "structures": "Relaxed in ωB97X-D3(BJ) and def2-TZVP (def2-SVP on C and H past 12 atoms), with core potentials beyond Kr, and with diffuse s and p functions for an anion. Differences of its forces gave the harmonic vibrations. Hirshfeld's charges and spins rest on spherical, spin-restricted Hartree–Fock atoms in their ground configurations, with fractional fillings.", "search": "A neutral's shapes, conformers and spins were searched with the learned potential OrbMol-v2, and then with DFT. Each ion was relaxed in its likely spins, first in def2-SVP, from the neutral's structure, from forms that the potential proposed and, with up to 8 atoms, from stretched and bent ones. It's the lowest form that any start reached, even if its bonds changed. Other isomers weren't searched for, and may lie lower.", "energies": "Differences of single points on those structures, with all electrons and scalar relativity (X2C), in x2c-TZVPPall with diffuse s, p and d functions (on H, x2c-TZVPall with a diffuse s). Each electronic state is the lowest found in ωB97X-D3(BJ), and the other methods start from it. Open shells are unrestricted, and so is a singlet where that was found to lower it. The main method is ωB97M-V, whose VV10 term is added after convergence, and B2GP-PLYP is a double hybrid. Each species has the spin that is lowest in ωB97M-V, unless all three other functionals put another lower. PBE0, and r²SCAN more so, tend to spread a hole or an extra electron too widely, which makes such ions too stable. An anion counts only if it holds its electron, in ωB97M-V and at its own structure, since the energy of one that doesn't depends on the basis.", "shared_terms": "Every method's value includes the same spin–orbit shift, from two-component X2C with Boettger's screening, in a split-valence basis, with 30% exact and 70% non-collinear Slater exchange, whose spin part is scaled where a transition metal's spin would otherwise change. In tests that scaling itself lowered a state by up to 0.14 eV (2% of an ionisation energy), and which states had it isn't recorded. The shift can also miss much of a degenerate level's lowering, which matters most in small radicals of heavy metals. Adiabatic values and thresholds are for 0 K, with the same unscaled zero-point energies. Vertical ones have none. An affinity is positive where the anion lies below the neutral.", "neutrals_whose_search_was_refined_in_PBE0-D3(BJ)_in_dft": ["HfCp(OMe)3", "Hf(OMe)3", "Cp", "HfCp(OMe)2", "OCH3"]}, "checks_against_measurements": ["On 24 measured vertical ionisation energies of transition metals' compounds (d⁰ and d¹⁰ halides and oxides, metallocenes and two carbonyls), ωB97M-V is off by a mean of 0.22 eV (2.3%), which passes the limit of 5% that was set beforehand, as do its trends. It had no case like this one, so this counts as unchecked.", "On 23 measured adiabatic ionisation energies of transition metals' compounds (small oxides, carbonyls, Cp compounds and three monofluorides), ωB97M-V is off by a mean of 0.22 eV (2.9%), which passes the limit of 5% that was set beforehand, as do its trends. It had no case like this one, so this counts as unchecked.", "On 36 measured adiabatic electron affinities of transition metals' compounds (mostly oxides and carbonyls, with only two halides), ωB97M-V is off by a mean of 0.20 eV (9.8%), which passes the limit of 12% that was set beforehand, as do its trends. It had no case like this one, so this counts as unchecked.", "On 14 measured vertical detachment energies (two thirds of them of metal halides' closed-shell anions), ωB97M-V is off by a mean of 0.13 eV (2.7%), but that is too few to judge. It gave no value for 1 more. Its mean signed error is -2.0%, and its largest is 0.22 eV. Its differences between related molecules are 17% off, and 5 of the 5 that are clearly not zero have the right sign. The other methods' mean errors are PBE0-D3(BJ) 11.1% on 14, r²SCAN-D4 15.0% on 14, B2GP-PLYP-D3(BJ) 5.4% on 14, CCSD(T) 1.2% on 14.", "On 16 measured thresholds of dissociative ionisation (of halomethanes, three hydrides and three carbonyls), ωB97M-V is off by a mean of 0.25 eV (2.1%), which passes the limit of 3% that was set beforehand, as do its trends. It had no case like this one, so this counts as unchecked.", "Vertical affinities and the other thresholds have no check of their own."], "check_of_the_search": "120 of these molecules, of up to 25 atoms, were drawn at random and calculated again from other starts, with twice the search. Of 63 main-group ones, 59 kept their ionisation energies and adiabatic affinity within 0.05 eV (about 0.5% of an ionisation energy), and in 1 a value changed by over 0.2 eV or only one search found the ion. Of 57 with a transition metal, 54 kept their ionisation energies and adiabatic affinity within 0.05 eV (about 0.5% of an ionisation energy), and in none a value changed by over 0.2 eV or only one search found the ion.", "check_in_a_second_code": "Psi4 1.11 repeated ωB97M-V's single points for 56 small molecules drawn at random, from its own first guess and with no search for the electronic state. Of 99 adiabatic ionisation energies and affinities, 88 agree within 0.02 eV (about 0.2% of an ionisation energy, or 1% of an affinity), and 9 differ by over 0.1 eV. In 8 of those Psi4's total energies are the higher, as they would be if it stopped in a higher state. The median difference is 0.3 meV. ", "ionisation": {"vertical_ionisation_energy": {"eV": {"ωB97M-V": 8.84, "PBE0-D3(BJ)": 8.47, "r²SCAN-D4": 8.13, "B2GP-PLYP-D3(BJ)": 8.83}, "agreement": "They agree on its sign, and span 0.71 eV (8% of ωB97M-V's).", "of_which_eV": {"spin–orbit": 0.0}}, "adiabatic_ionisation_energy": {"eV": {"ωB97M-V": 8.07, "PBE0-D3(BJ)": 7.94, "r²SCAN-D4": 7.77, "B2GP-PLYP-D3(BJ)": 8.05}, "agreement": "They agree on its sign, and span 0.30 eV (4% of ωB97M-V's).", "of_which_eV": {"zero-point": -0.05, "spin–orbit": -0.01}}, "the_ion's_relaxation_from_the_neutral's_structure_in_ωB97M-V_eV": -0.71, "the_orbital_that_is_emptied_in_ωB97M-V": {"percent_on": {"C 2p": 71, "O 2p": 20}, "rms_radius_Å": 2.2, "without_that_electron_it_is_a": "doublet"}}, "attachment": {"adiabatic_electron_affinity": {"eV": {"ωB97M-V": -0.82, "PBE0-D3(BJ)": -0.8, "r²SCAN-D4": -0.7, "B2GP-PLYP-D3(BJ)": -0.89}, "agreement": "They agree on its sign, and span 0.19 eV (23% of ωB97M-V's).", "of_which_eV": {"zero-point": 0.08, "spin–orbit": -0.05}}, "anion's_vertical_detachment_energy": {"eV": {"ωB97M-V": 0.73, "PBE0-D3(BJ)": 0.78, "r²SCAN-D4": 0.85, "B2GP-PLYP-D3(BJ)": 0.68}, "agreement": "They agree on its sign, and span 0.17 eV (23% of ωB97M-V's).", "of_which_eV": {"spin–orbit": 0.0}}, "the_extra_electron's_orbital_in_the_relaxed_anion_in_ωB97M-V": {"percent_on": {"Hf 5d": 59, "Hf 6s": 23, "C 2p": 7, "O 2p": 6}, "rms_radius_Å": 2.0, "without_that_electron_it_is_a": "singlet"}, "notes": ["At the neutral's structure, HfCp(OMe)3⁻ isn't bound in these calculations, so no vertical affinity is given.", "In ωB97M-V the anion lies above the neutral and a free electron, so it's at best metastable."]}, "breaking": {"a_threshold_is": "The least energy that an electron has to bring, for two parts at rest in their lowest forms. An ion can appear later than that, since no barrier or rate of breaking is calculated, and attachment happens only at the molecule's resonances, which aren't calculated either. A negative threshold means that the step gives out energy. To break a bond into neutrals or an ion pair, an electron usually has to excite the molecule first, which can take several eV more than the energy given. Only the breaks that are listed were calculated, and another, such as one within a ligand or the loss of H2 or HX, may need less.", "breaks": [{"parts": [{"species": "Hf(OMe)3", "name": "trimethoxohafnium", "spins": {"Hf(OMe)3": "doublet", "Hf(OMe)3⁺": "singlet", "Hf(OMe)3⁻": "singlet"}, "in_ωB97M-V_eV": {"adiabatic ionisation energy": 5.93, "adiabatic electron affinity": 0.34}}, {"species": "Cp", "name": "cyclopentadienyl radical", "spins": {"Cp": "doublet", "Cp⁺": "triplet", "Cp⁻": "singlet"}, "in_ωB97M-V_eV": {"adiabatic ionisation energy": 8.32, "adiabatic electron affinity": 1.78}}], "thresholds": [{"bond dissociation energy at 0 K": "HfCp(OMe)3 → Hf(OMe)3 + Cp", "eV": {"ωB97M-V": 4.22, "PBE0-D3(BJ)": 4.05, "r²SCAN-D4": 3.97, "B2GP-PLYP-D3(BJ)": 4.29}, "agreement": "They agree on its sign, and span 0.32 eV (8% of ωB97M-V's).", "of_which_eV": {"zero-point": -0.18, "spin–orbit": 0.04}}, {"dissociative ionisation": "e⁻ + HfCp(OMe)3 → Hf(OMe)3⁺ + Cp + 2 e⁻", "eV": {"ωB97M-V": 10.16, "PBE0-D3(BJ)": 10.03, "r²SCAN-D4": 9.96, "B2GP-PLYP-D3(BJ)": 10.19}, "agreement": "They agree on its sign, and span 0.23 eV (2% of ωB97M-V's).", "of_which_eV": {"zero-point": -0.13, "spin–orbit": 0.0}, "dissociation_energy_of_HfCp(OMe)3⁺_into_these_in_ωB97M-V_eV": 2.08}, {"dissociative ionisation": "e⁻ + HfCp(OMe)3 → Hf(OMe)3 + Cp⁺ + 2 e⁻", "eV": {"ωB97M-V": 12.54, "PBE0-D3(BJ)": 12.3, "r²SCAN-D4": 12.17, "B2GP-PLYP-D3(BJ)": 12.47}, "agreement": "They agree on its sign, and span 0.37 eV (3% of ωB97M-V's).", "of_which_eV": {"zero-point": -0.1, "spin–orbit": 0.04}, "dissociation_energy_of_HfCp(OMe)3⁺_into_these_in_ωB97M-V_eV": 4.47}, {"dissociative attachment": "e⁻ + HfCp(OMe)3 → Hf(OMe)3⁻ + Cp", "eV": {"ωB97M-V": 3.89, "PBE0-D3(BJ)": 3.77, "r²SCAN-D4": 3.75, "B2GP-PLYP-D3(BJ)": 3.92}, "agreement": "They agree on its sign, and span 0.17 eV (4% of ωB97M-V's).", "of_which_eV": {"zero-point": -0.25, "spin–orbit": 0.05}, "dissociation_energy_of_HfCp(OMe)3⁻_into_these_in_ωB97M-V_eV": 3.06}, {"dissociative attachment": "e⁻ + HfCp(OMe)3 → Hf(OMe)3 + Cp⁻", "eV": {"ωB97M-V": 2.44, "PBE0-D3(BJ)": 2.32, "r²SCAN-D4": 2.28, "B2GP-PLYP-D3(BJ)": 2.45}, "agreement": "They agree on its sign, and span 0.17 eV (7% of ωB97M-V's).", "of_which_eV": {"zero-point": -0.18, "spin–orbit": 0.04}, "dissociation_energy_of_HfCp(OMe)3⁻_into_these_in_ωB97M-V_eV": 1.62}, {"ion pair": "e⁻ + HfCp(OMe)3 → Hf(OMe)3⁺ + Cp⁻ + e⁻", "eV": {"ωB97M-V": 8.38, "PBE0-D3(BJ)": 8.29, "r²SCAN-D4": 8.27, "B2GP-PLYP-D3(BJ)": 8.35}, "agreement": "They agree on its sign, and span 0.11 eV (1% of ωB97M-V's).", "of_which_eV": {"zero-point": -0.13, "spin–orbit": 0.0}}]}, {"parts": [{"species": "HfCp(OMe)2", "name": "(cyclopentadienyl)dimethoxohafnium", "spins": {"HfCp(OMe)2": "doublet", "HfCp(OMe)2⁺": "singlet", "HfCp(OMe)2⁻": "singlet"}, "in_ωB97M-V_eV": {"adiabatic ionisation energy": 5.59, "adiabatic electron affinity": -0.01}}, {"species": "OCH3", "name": "methoxy radical", "spins": {"OCH3": "doublet", "OCH3⁺": "singlet", "OCH3⁻": "singlet"}, "in_ωB97M-V_eV": {"adiabatic ionisation energy, to OCH3⁺ (rearranged)": 7.17, "adiabatic electron affinity": 1.46}, "notes": ["OCH3⁺ has 1 stretched or broken C–H bond (1.89 Å) and 1 new O–H contact at a bonding distance (0.98 Å).", "In the search's def2-SVP, the lowest form with the neutral's bonds is a triplet 3.5 eV higher, which may not be a minimum."]}], "thresholds": [{"bond dissociation energy at 0 K": "HfCp(OMe)3 → HfCp(OMe)2 + OCH3", "eV": {"ωB97M-V": 4.85, "PBE0-D3(BJ)": 4.64, "r²SCAN-D4": 4.65, "B2GP-PLYP-D3(BJ)": 4.94}, "agreement": "They agree on its sign, and span 0.30 eV (6% of ωB97M-V's).", "of_which_eV": {"zero-point": -0.14, "spin–orbit": 0.03}}, {"dissociative ionisation": "e⁻ + HfCp(OMe)3 → HfCp(OMe)2⁺ + OCH3 + 2 e⁻", "eV": {"ωB97M-V": 10.44, "PBE0-D3(BJ)": 10.29, "r²SCAN-D4": 10.37, "B2GP-PLYP-D3(BJ)": 10.51}, "agreement": "They agree on its sign, and span 0.22 eV (2% of ωB97M-V's).", "of_which_eV": {"zero-point": -0.1, "spin–orbit": 0.02}, "dissociation_energy_of_HfCp(OMe)3⁺_into_these_in_ωB97M-V_eV": 2.37}, {"dissociative ionisation": "e⁻ + HfCp(OMe)3 → HfCp(OMe)2 + OCH3⁺ (rearranged) + 2 e⁻", "eV": {"ωB97M-V": 12.03, "PBE0-D3(BJ)": 12.01, "r²SCAN-D4": 12.09, "B2GP-PLYP-D3(BJ)": 12.11}, "agreement": "They agree on its sign, and span 0.10 eV (1% of ωB97M-V's).", "of_which_eV": {"zero-point": -0.03, "spin–orbit": 0.03}, "dissociation_energy_of_HfCp(OMe)3⁺_into_these_in_ωB97M-V_eV": 3.95}, {"dissociative attachment": "e⁻ + HfCp(OMe)3 → HfCp(OMe)2⁻ + OCH3", "eV": {"ωB97M-V": 4.86, "PBE0-D3(BJ)": 4.64, "r²SCAN-D4": 4.65, "B2GP-PLYP-D3(BJ)": 4.83}, "agreement": "They agree on its sign, and span 0.22 eV (5% of ωB97M-V's).", "of_which_eV": {"zero-point": -0.22, "spin–orbit": 0.03}, "dissociation_energy_of_HfCp(OMe)3⁻_into_these_in_ωB97M-V_eV": 4.04}, {"dissociative attachment": "e⁻ + HfCp(OMe)3 → HfCp(OMe)2 + OCH3⁻", "eV": {"ωB97M-V": 3.39, "PBE0-D3(BJ)": 3.27, "r²SCAN-D4": 3.26, "B2GP-PLYP-D3(BJ)": 3.44}, "agreement": "They agree on its sign, and span 0.18 eV (5% of ωB97M-V's).", "of_which_eV": {"zero-point": -0.17, "spin–orbit": 0.03}, "dissociation_energy_of_HfCp(OMe)3⁻_into_these_in_ωB97M-V_eV": 2.56}, {"ion pair": "e⁻ + HfCp(OMe)3 → HfCp(OMe)2⁺ + OCH3⁻ + e⁻", "eV": {"ωB97M-V": 8.98, "PBE0-D3(BJ)": 8.92, "r²SCAN-D4": 8.98, "B2GP-PLYP-D3(BJ)": 9.01}, "agreement": "They agree on its sign, and span 0.09 eV (1% of ωB97M-V's).", "of_which_eV": {"zero-point": -0.13, "spin–orbit": 0.02}}]}], "notes": ["In ωB97M-V the lowest dissociative ionisation here is e⁻ + HfCp(OMe)3 → Hf(OMe)3⁺ + Cp + 2 e⁻, at 10.16 eV. It's the lowest in the other methods too.", "In ωB97M-V the lowest dissociative attachment here is e⁻ + HfCp(OMe)3 → Hf(OMe)3 + Cp⁻, at 2.44 eV. It's the lowest in the other methods too."]}, "structures": [{"species": "HfCp(OMe)3", "spin": "singlet", "in_ωB97X-D3(BJ)": {"parts": [{"part": "Hf", "count": 1, "Hirshfeld_charge_e": 0.73}, {"part": "Cp", "count": 1, "distances_Å": {"Hf–C": [2.512, 2.521, 2.522, 2.524, 2.524]}, "Hirshfeld_charge_e": -0.03}, {"part": "OMe", "count": 3, "distances_Å": {"Hf–O": 1.943}, "Hirshfeld_charge_e": -0.23}], "angles_degrees": {"Cp–Hf–O": [112, 113, 114], "O–Hf–O": [106]}, "zero_point_energy_eV": 5.702, "atoms_Å": "Hf 0.000 0.000 0.000; C 1.860 -1.473 -0.860; C 0.727 -2.307 -0.718; C -0.255 -1.878 -1.649; C 0.283 -0.787 -2.380; C 1.585 -0.530 -1.888; H 2.777 -1.528 -0.272; H 0.615 -3.118 0.002; H -1.249 -2.309 -1.778; H -0.230 -0.224 -3.159; H 2.255 0.262 -2.226; C 2.651 1.649 0.945; O 1.367 1.142 0.776; H 3.379 1.141 0.281; H 2.993 1.514 1.987; H 2.681 2.730 0.715; C -2.220 1.843 -1.585; O -1.340 1.200 -0.723; H -2.154 1.430 -2.611; H -1.998 2.924 -1.641; H -3.264 1.728 -1.241; C -1.323 -1.889 2.344; O -0.850 -0.896 1.494; H -2.416 -1.803 2.480; H -0.849 -1.813 3.340; H -1.110 -2.899 1.943"}}, {"species": "HfCp(OMe)3⁺", "spin": "doublet", "⟨S²⟩_in_ωB97M-V": 0.77, "starts_relaxed": {"by the learned potential": 36, "by DFT": 2}, "in_ωB97X-D3(BJ)": {"parts": [{"part": "Hf", "count": 1, "Hirshfeld_charge_e": 0.8, "Hirshfeld_spin": 0.03}, {"part": "Cp", "count": 1, "distances_Å": {"Hf–C": [2.636, 2.642, 2.644, 2.698, 2.702]}, "Hirshfeld_charge_e": 0.56, "Hirshfeld_spin": 0.84}, {"part": "OMe", "count": 2, "distances_Å": {"Hf–O": 1.896}, "Hirshfeld_charge_e": -0.14, "Hirshfeld_spin": 0.01}, {"part": "OMe", "count": 1, "distances_Å": {"Hf–O": 1.909}, "Hirshfeld_charge_e": -0.1, "Hirshfeld_spin": 0.12}], "angles_degrees": {"Cp–Hf–O": [99, 114], "O–Hf–O": [108, 111]}, "zero_point_energy_eV": 5.652, "atoms_Å": "Hf 0.000 0.000 0.000; C 1.562 -1.864 -1.016; C 0.211 -2.369 -1.151; C -0.417 -1.613 -2.121; C 0.536 -0.573 -2.585; C 1.718 -0.721 -1.876; H 2.337 -2.288 -0.374; H -0.204 -3.220 -0.612; H -1.431 -1.744 -2.502; H 0.324 0.165 -3.360; H 2.623 -0.124 -1.982; C 2.233 2.139 1.155; O 1.342 1.191 0.611; H 3.225 2.034 0.686; H 2.333 1.985 2.240; H 1.859 3.158 0.970; C -2.432 1.781 -1.341; O -1.378 0.941 -0.927; H -2.682 1.567 -2.392; H -2.131 2.837 -1.256; H -3.324 1.603 -0.721; C -1.251 -1.479 2.673; O -0.697 -0.930 1.498; H -2.298 -1.157 2.782; H -0.679 -1.145 3.552; H -1.220 -2.579 2.623"}}, {"species": "HfCp(OMe)3⁻", "spin": "doublet", "⟨S²⟩_in_ωB97M-V": 0.75, "starts_relaxed": {"by the learned potential": 36, "by DFT": 3}, "in_ωB97X-D3(BJ)": {"parts": [{"part": "Hf", "count": 1, "Hirshfeld_charge_e": 0.53, "Hirshfeld_spin": 0.71}, {"part": "Cp", "count": 1, "distances_Å": {"Hf–C": [2.513, 2.571, 2.572, 2.63, 2.636]}, "Hirshfeld_charge_e": -0.4, "Hirshfeld_spin": 0.17}, {"part": "OMe", "count": 1, "distances_Å": {"Hf–O": 2.045}, "Hirshfeld_charge_e": -0.36, "Hirshfeld_spin": 0.04}, {"part": "OMe", "count": 1, "distances_Å": {"Hf–O": 2.028}, "Hirshfeld_charge_e": -0.38, "Hirshfeld_spin": 0.04}, {"part": "OMe", "count": 1, "distances_Å": {"Hf–O": 2.047}, "Hirshfeld_charge_e": -0.39, "Hirshfeld_spin": 0.04}], "angles_degrees": {"Cp–Hf–O": [100, 104, 157], "O–Hf–O": [84, 85, 143]}, "zero_point_energy_eV": 5.622, "atoms_Å": "Hf 0.000 0.000 0.000; C 1.726 1.696 -0.871; C 2.411 0.701 -0.113; C 2.368 -0.507 -0.866; C 1.627 -0.266 -2.050; C 1.239 1.096 -2.052; H 1.529 2.719 -0.553; H 2.945 0.857 0.825; H 2.766 -1.470 -0.547; H 1.382 -1.004 -2.815; H 0.606 1.582 -2.796; C 0.218 -3.100 -0.920; O -0.048 -2.043 -0.082; H 1.277 -3.125 -1.266; H 0.027 -4.075 -0.419; H -0.411 -3.084 -1.838; C -1.412 -1.290 2.509; O -1.174 -0.244 1.636; H -2.460 -1.271 2.881; H -1.239 -2.277 2.033; H -0.755 -1.238 3.407; C -2.445 1.967 0.011; O -1.134 1.672 -0.328; H -3.165 1.604 -0.757; H -2.739 1.510 0.977; H -2.597 3.066 0.093"}}], "run_times": ["ωB97X-D3(BJ) relaxations of a neutral species, with its vibrations, and its single points in four functionals and with spin–orbit coupling, and its ions at that structure, its Hartree–Fock orbitals and its dipole in small fields, in PySCF, 2 runs (21 to 26 atoms): 1,338 to 1,399 s each on 16 vCPUs (AMD EPYC, Intel Xeon).", "search over the ions' shapes, conformers and spins, with the learned potential OrbMol-v2, 5 runs (5 to 26 atoms): 28 to 386 s each on 4 vCPUs (AMD EPYC).", "ωB97X-D3(BJ) relaxations of a cation, with its vibrations, and its single points in four functionals and with spin–orbit coupling, in PySCF, 2 runs (21 to 26 atoms): 756 to 2,744 s each on 16 vCPUs (AMD EPYC).", "ωB97X-D3(BJ) relaxations of an anion, with its vibrations, and its single points in four functionals and with spin–orbit coupling, in PySCF, 2 runs (21 to 26 atoms): 1,385 to 3,790 s each on 16 vCPUs (AMD EPYC).", "ωB97X-D3(BJ) relaxations of a neutral species, with its vibrations, and its single points in four functionals and with spin–orbit coupling, and its ions at that structure, its Hartree–Fock orbitals and its dipole in small fields, in PySCF (16 atoms): 1,121 s on 8 vCPUs (AMD EPYC).", "ωB97X-D3(BJ) relaxations of a cation, with its vibrations, and its single points in four functionals and with spin–orbit coupling, in PySCF (16 atoms): 555 s on 8 vCPUs (AMD EPYC).", "ωB97X-D3(BJ) relaxations of an anion, with its vibrations, and its single points in four functionals and with spin–orbit coupling, in PySCF (16 atoms): 1,238 s on 8 vCPUs (AMD EPYC).", "ωB97X-D3(BJ) relaxations of a neutral species, with its vibrations, and its single points in four functionals and with spin–orbit coupling, and its ions at that structure, its Hartree–Fock orbitals and its dipole in small fields, in PySCF, 2 runs (5 to 10 atoms): 64 to 519 s each on 4 vCPUs (AMD EPYC).", "ωB97X-D3(BJ) relaxations of a cation, with its vibrations, and its single points in four functionals and with spin–orbit coupling, in PySCF, 2 runs (5 to 10 atoms): 71 to 537 s each on 4 vCPUs (AMD EPYC).", "ωB97X-D3(BJ) relaxations of an anion, with its vibrations, and its single points in four functionals and with spin–orbit coupling, in PySCF, 2 runs (5 to 10 atoms): 70 to 441 s each on 4 vCPUs (AMD EPYC)."]}